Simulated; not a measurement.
{"formula": "C9H3F5O2", "space_group": "P-1", "property": "refractive index and optical absorption", "method": {"name": "r²SCAN+rVV10 by independent particles, moved to HSE06's gap, without excitons, local fields, phonons or spin–orbit coupling", "program": "dft", "known_error": "In our tests on three crystals of molecules or rare-gas atoms the refractive index was 6 to 9% too high, partly because their relaxed cells are denser than the measured ones."}, "notes": ["Local fields, which are strong in a molecule or a molecular ion, would lower the index most along its bonds, and can halve the birefringence, though they hardly changed a carbonate's.", "The onsets rest on HSE06's gap, which is too narrow in such crystals, and leave out excitons, which lower a real edge and so take back much of that error, or reverse it. In our two tests, that gap lay 0.3 and 0.4 eV above the measured edge of absorption.", "Coordinates of k are in the reciprocal axes of the conventional cell.", "The remaining notes are on the crystal's structure and ground state.", "In a crystal of molecules, the gap in r²SCAN+rVV10 was typically 35 to 45% narrower than by G₀W₀ in our tests."], "structure": {"cell": {"a": 4.268, "b": 7.463, "c": 12.717, "alpha": 94.28, "beta": 92.34, "gamma": 103.95}, "sites": [["C", "2i", 0.004, 0.1153, 0.2907], ["C", "2i", 0.0219, 0.7397, 0.7678], ["C", "2i", 0.0266, 0.2217, 0.9326], ["C", "2i", 0.0503, 0.3968, 0.8845], ["C", "2i", 0.1673, 0.5947, 0.1933], ["C", "2i", 0.1866, 0.4374, 0.2509], ["C", "2i", 0.2464, 0.1406, 0.3702], ["C", "2i", 0.4276, 0.4574, 0.3325], ["C", "2i", 0.4607, 0.3131, 0.391], ["H", "2i", 0.2471, 0.5116, 0.9152], ["H", "2i", 0.2303, 0.1085, 0.037], ["H", "2i", 0.3509, 0.7211, 0.2169], ["O", "2i", 0.1862, 0.9207, 0.0933], ["O", "2i", 0.2573, 0.2325, 0.0068], ["F", "2i", 0.2067, 0.0483, 0.7274], ["F", "2i", 0.2598, 0.7743, 0.843], ["F", "2i", 0.2708, 0.0003, 0.4252], ["F", "2i", 0.3009, 0.6608, 0.5343], ["F", "2i", 0.3611, 0.3797, 0.6441]], "relaxed_in": "r²SCAN+rVV10", "starting_structure": "a measured one from the Crystallography Open Database"}, "values": {"refractive_index_at_long_wavelengths": 1.78, "electronic_permittivity": 3.23, "refractive_index_at_589_nm": 1.86, "refractive_index_at_589_nm_by_polarisation": {"at 45° from a": 1.44, "at 53° from b": 1.86, "at 46° from b": 2.27}, "birefringence_at_long_wavelengths": 0.666, "birefringence_at_589_nm": 0.825, "abbe_number": 12, "onset_of_direct_absorption_at_1_per_μm_eV": 3.64, "onset_above_band_gap_eV": 0.05, "onset_of_direct_absorption_at_10_per_μm_eV": 3.67, "direct_absorption_at_589_nm_per_μm": 0, "efficiency_of_an_ideal_solar_cell_0.5_μm_thick_by_direct_absorption_percent": 0.7}, "ground_state": {"method": "r²SCAN+rVV10", "program": "dft", "energy_above_hull_meV_per_atom": 306, "magnetic_order": "none"}, "notes_on_the_results": {"notes": ["Every transition is moved up by 0.75 eV, which makes the least direct gap 3.64 eV, as in HSE06. The band gap in HSE06 is 3.60 eV, and without phonons nothing is absorbed between the two.", "The transition across r²SCAN+rVV10's least direct gap, at the zone-boundary point k = (0, 0.5, 0), is allowed: its Kane energy 2|p|²/m is 2.07 eV, as a mean over polarisations.", "Some polarisation reaches 1 per μm at 3.64 eV, and at 3.91 eV all of them do, a spread of 0.26 eV. The first polarisation lies at 46° from c and the last at 47° from c, 87° apart.", "Up to 11 eV, the mean ε₂, smoothed by 0.1 eV, has peaks of 5.4 at 4.2 eV, 3.9 at 6.1 eV, 1.1 at 8.1 eV and 1.0 at 9.7 eV.", "The mean indices, the absorption, its onsets and the efficiency are from n and k averaged over the three principal polarisations, whose permittivities are the eigenvalues of the complex tensor. The electronic permittivity is the mean of those eigenvalues in the static limit, and so needn't be the mean index squared.", "At photon energies where a polarisation has a negative ε₁ and an ε₂ under 0.05, it reflects light and hardly absorbs it, so its k counts as zero in the absorption, the onsets and the efficiency.", "The remaining notes are on the crystal's structure and ground state.", "Its volume ends 5% smaller than in the measured structure from which it began. The calculation leaves out thermal and zero-point expansion."]}, "run_times": {"this_property": ["HSE06 single point with band energies (38 atoms, 30 k-points, bands at 7 k-points): 30 s on 16 vCPUs (AMD EPYC).", "r²SCAN+rVV10 single point with independent-particle optics (38 atoms, 48 k-points, 24-point k-mesh for the optics, 180 bands, k·p interpolation between the k-points): 21 s on 16 vCPUs (AMD EPYC).", "r²SCAN+rVV10 single point with independent-particle optics (38 atoms, 48 k-points, 1 k-point for the optics, 54 empty bands): 22 s on 16 vCPUs (AMD EPYC).", "Together these used 19 vCPU-minutes."]}}